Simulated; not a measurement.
{"formula": "Y7CuS5", "space_group": "Cmcm", "property": "relaxed structure and formation energy", "method": {"name": "r²SCAN", "program": "dft", "known_error": "On compounds other than oxides and halides in our tests, it missed measured formation enthalpies by 0.06 eV per atom and volumes by 1.6% on average. Its competing phases and elements may have used any of our builds. Put on one zero, their energies agreed within 0.13 meV per atom in nine of ten, but about one magnetic run in fifty ended in another state."}, "notes": ["A learned potential took the relaxation's first steps, and DFT finished it. No distortion of lower symmetry was looked for, except any that an order of spins or orbitals brings, so the crystal may be unstable against one.", "The hull is built from a list of measured and predicted phases of these elements, in the same method. Most of those were relaxed by a learned potential and then loosely by DFT, which in a few left the potential's cell as it was.", "In our tests the cohesive energies of 22 transition metals missed by 0.4 eV per atom on average, and a compound carries its elements' errors in proportion.", "The states at the Fermi level are averaged over about 0.1 eV.", "A label such as Y1 counts that element's sites, in the structure's order.", "The formation energy is relative to hcp Y (ferromagnetic in r²SCAN, unlike the real metal; the moments lower that metal by about 40 meV per Y atom), fcc Cu and orthorhombic S₈.", "Our list of phases has no other structure of this formula, so none was compared."], "structure": {"cell": {"a": 3.887, "b": 12.817, "c": 23.478}, "sites": [["Y", "4c", 0, 0.4629, 0.25], ["Y", "8f", 0, 0.0896, 0.6107], ["Y", "8f", 0, 0.1874, 0.1772], ["Y", "8f", 0, 0.3629, 0.5371], ["Cu", "4c", 0, 0.7964, 0.25], ["S", "4a", 0, 0, 0], ["S", "8f", 0, 0.2755, 0.0705], ["S", "8f", 0, 0.4516, 0.6416]], "relaxed_in": "r²SCAN", "before_relaxation": {"source": "a calculated one from the Alexandria database", "space_group": "Cmcm", "cell": {"a": 3.897, "b": 12.86, "c": 23.491}, "sites": [["Y", "4c", 0, 0.463, 0.25], ["Y", "8f", 0, 0.0887, 0.6091], ["Y", "8f", 0, 0.1871, 0.1765], ["Y", "8f", 0, 0.3629, 0.537], ["Cu", "4c", 0, 0.7967, 0.25], ["S", "4a", 0, 0, 0], ["S", "8f", 0, 0.2751, 0.0706], ["S", "8f", 0, 0.4516, 0.6422]]}}, "values": {"formation_energy_eV_per_atom": -1.796, "energy_above_hull_meV_per_atom": 3, "cohesive_energy_eV_per_atom": 5.45, "band_gap_eV": 0.0, "states_at_fermi_level_per_eV_per_atom": 0.52, "unenhanced_sommerfeld_coefficient_mJ_per_K2_per_mol_of_atoms": 1.22, "density_g_per_cm3": 4.81, "volume_Å3_per_atom": 22.49, "magnetic_order": "none", "dimensions_of_bonding": 3, "is_polar": false, "nearest_neighbours_Å": {"Y–S": 2.7, "Y–Cu": 2.89}, "neighbours": {"Y1": "2 S at 2.77 Å and 2 Cu at 2.89 Å", "Y2": "5 S (2 at 2.73, 2 at 2.77 and 1 at 2.84 Å) and 1 Cu at 3.58 Å [YS₅ square pyramid]", "Y3": "3 S (1 at 2.75 and 2 at 2.77 Å), 2 Cu at 2.94 Å and 1 Y at 3.42 Å", "Y4": "6 S (1 at 2.70, 2 at 2.75 and 3 at 2.76 Å) [YS₆ octahedron]", "Cu": "8 Y (2 at 2.89, 4 at 2.94 and 2 at 3.58 Å)", "S1": "6 Y (4 at 2.76 and 2 at 2.84 Å)", "S2 and S3": "6 Y at 2.70 to 2.77 Å"}, "shortest_distances_of_other_pairs_Å": {"Cu–Cu": 3.89}, "lowest_mixture_of_other_formulas": [{"formula": "Y6CuS4", "space_group": "Cmcm", "share_of_atoms": 0.705, "formation_energy_eV_per_atom": -1.713, "structure_is_by_analogy": true}, {"formula": "Y6CuS5", "space_group": "C2/m", "share_of_atoms": 0.154, "formation_energy_eV_per_atom": -1.947, "structure_is_from": "Alexandria"}, {"formula": "Y6S5", "space_group": "C2/m", "share_of_atoms": 0.141, "formation_energy_eV_per_atom": -2.068, "structure_is_from": "Alexandria"}], "energy_above_that_mixture_meV_per_atom": 3}, "notes_on_the_results": {"notes": ["Through its 2 to 6 S, each Y shares edges with 0 to 12 Y, and corners with 6 to 10 Y (Y–S–Y 87 to 180°). That count leaves out Cu.", "The relaxed crystal is itself among the listed phases, one from Alexandria.", "No lower state came from starting with parallel spins."]}, "run_times": {"relaxation_and_ground_state": ["The learned potential PET-MAD, first guess at the structure, which DFT may not use (26 atoms): 13 s on 4 vCPUs (AMD EPYC).", "r²SCAN single point, 2 runs (26 atoms): 27 s (54 k-points, light settings) and 40 s (20 k-points, spin-polarised) on 4 vCPUs (AMD EPYC).", "r²SCAN single point, 3 runs (26 atoms): from 20 s (54 k-points, spin-polarised, light settings) to 24 s (216 k-points) on 16 vCPUs (AMD EPYC), summing to 67 s.", "r²SCAN relaxation (26 atoms, 80 k-points, 4 steps): 26 s on 16 vCPUs (AMD EPYC).", "r²SCAN single point with band energies (26 atoms, 80 k-points, bands at 90 k-points): 41 s on 16 vCPUs (AMD EPYC).", "Together these used 41 vCPU-minutes."]}}